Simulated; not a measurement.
{"formula": "Sc3O2Se2", "space_group": "C2/m", "property": "plasma frequency and Fermi velocity", "method": {"name": "r²SCAN", "program": "The DFT code and BoltzTraP2 26.3.1", "known_error": "In our tests on 28 metals, its plasma frequencies missed the measured ones by 13% in the median and were mostly too high, most of all in the magnets Fe and FeSn, at 1.7 and 2.6 times the measured."}, "notes": ["BoltzTraP2 interpolated the bands from 463 irreducible k-points. The sums over the Fermi surface are at 300 K, without spin–orbit coupling. The plasma frequency is Drude's, unscreened. All electrons are taken to have one mean free path λ, which isn't calculated. Correlations that make electrons heavier are left out."], "structure": {"cell": {"a": 12.244, "b": 3.585, "c": 6.037, "beta": 115.36}, "sites": [["Sc", "2a", 0, 0, 0], ["Sc", "4i", 0.2424, 0, 0.709], ["O", "4i", 0.1716, 0, 0.3258], ["Se", "4i", 0.4027, 0, 0.1961]], "relaxed_in": "r²SCAN", "starting_structure": "a calculated one from the Alexandria database"}, "values": {"plasma_frequency_eV": 2.3, "rms_fermi_velocity_1e5_m_per_s": 2.6, "resistivity_times_mean_free_path_1e-16_ohm_m2": 26.0, "lowest_plasma_frequency_eV": 1.45, "highest_plasma_frequency_eV": 2.94, "resistivity_times_mean_free_path_along_best_axis_1e-16_ohm_m2": 16.9, "resistivity_times_mean_free_path_along_worst_axis_1e-16_ohm_m2": 50.5}, "ground_state": {"method": "r²SCAN", "program": "dft", "energy_above_hull_meV_per_atom": 78, "magnetic_order": "none"}, "notes_on_the_results": {"notes": ["The plasma frequency is 2.94 eV along b, 2.27 at 3° from [10−1] and 1.45 at 23° from the normal to the ab plane, with a root mean square of 2.30. On their own k-mesh, these sums have 0.51 states per eV and atom at the Fermi level.", "The resistivity times λ is 16.9 × 10⁻¹⁶ Ω m² along b, 27.5 along [10−1] and 50.5 at 21° from the normal to the ab plane, with a harmonic mean of 26.0."]}, "run_times": {"this_property": ["r²SCAN single point with band energies, 3 runs (7 atoms, 384 k-points): from 7 s (bands at 176 k-points) to 13 s (bands at 463 k-points) on 16 vCPUs (AMD EPYC), summing to 31 s.", "BoltzTraP2, band interpolation and Boltzmann transport, 2 runs (7 atoms, 2 bands): 3 s (176 irreducible k-points) and 3 s (463 irreducible k-points) on 4 vCPUs (Intel Xeon).", "Together these used 8.7 vCPU-minutes."]}}